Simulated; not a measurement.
{"formula": "PrSI", "space_group": "R-3m", "property": "refractive index and optical absorption", "method": {"name": "r²SCAN+rVV10 by independent particles, moved to HSE06's gap, without excitons, local fields, phonons or spin–orbit coupling", "program": "our DFT code", "known_error": "We have no test with 4f electrons held in the core, and in our tests on 54 other crystals with direct gaps over 1.2 eV, it missed the refractive index measured below the gap by 3% on average."}, "notes": ["Local fields would lower the index and the absorption most for light polarised perpendicular to its layers. In our tests on four layered semiconductors, that index less the one within the layers was 0.2 to 0.6 too high, so a large birefringence may be half the real one, and a small one many times too small or of the wrong sign. If p, d or f levels of I form a band edge, spin–orbit coupling mixes them, which can shrink the spread between polarisations. The 4f electrons of Pr are held in the core, so every transition from or to them is missing, and the real crystal can absorb light below these onsets.", "The onsets share the error of HSE06's gap. In our tests on six semiconductors with 4f electrons in the core, HSE06's gap was narrower than the measured one, mostly an edge of absorption, by 0.35 eV on average and by up to 0.6.", "The remaining notes are on the crystal's structure and ground state.", "Pr is calculated as trivalent, with its 4f electrons held in the core, so their moment and levels are left out. Its PAW file is pslibrary's, regenerated with an added f projector that was set by agreement with VASP.", "The gap in r²SCAN+rVV10 is usually too narrow, but the 4f levels that are left out, above all Pr's and Tb's, can really lie inside a wide gap, and make the real one narrower still.", "The ground state's values with spin–orbit coupling are our DFT code's without it, plus the changes that VASP finds in r²SCAN, since our DFT code can't add it with our PAW files that hold 4f electrons in the core."], "caution": "Some of these results are doubtful; see the notes after them.", "values": {"refractive_index_at_long_wavelengths": 2.24, "electronic_permittivity": 5.02, "refractive_index_at_589_nm": 2.35, "refractive_index_at_589_nm_by_polarisation": {"across c": 2.37, "along c": 2.3}, "birefringence_at_long_wavelengths": 0.055, "birefringence_at_589_nm": 0.067, "abbe_number": 16, "onset_of_direct_absorption_at_1_per_μm_eV": 3.61, "onset_above_band_gap_eV": 0.33, "onset_of_direct_absorption_at_10_per_μm_eV": 4.15, "direct_absorption_at_589_nm_per_μm": 0, "efficiency_of_an_ideal_solar_cell_0.5_μm_thick_by_direct_absorption_percent": 0.7}, "structure": {"cell": {"a": 4.667, "c": 32.851}, "sites": [["Pr", "6c", 0, 0, 0.1112], ["S", "6c", 0, 0, 0.1987], ["I", "6c", 0, 0, 0.3834]], "relaxed_in": "r²SCAN+rVV10", "starting_structure": "a guess, made by putting other elements into another crystal's structure, and relaxing or resizing it with learned potentials"}, "ground_state": {"method": "r²SCAN+rVV10", "program": "our DFT code", "energy_above_hull_meV_per_atom": 0, "magnetic_order_without_4f_moments": "none"}, "notes_on_the_results": {"notes": ["Every transition is moved up by 0.57 eV, which makes the least direct gap 3.60 eV, as in HSE06. The band gap in HSE06 is 3.28 eV, and without phonons nothing is absorbed between the two.", "The transition across r²SCAN+rVV10's least direct gap, at Γ, is allowed: its Kane energy 2|p|²/m is 1.61 eV, as a mean over polarisations (2.4 across c and 0.00 along c). That is summed over the 2 transitions within about 0.03 eV of the lowest.", "Some polarisation reaches 1 per μm at 3.60 eV, and at 3.86 eV all of them do, a spread of 0.26 eV. By axis, it is first reached at 3.60 eV across c and 3.86 eV along c.", "Up to 11 eV, the mean ε₂, smoothed by 0.1 eV, has peaks of 10 at 6.7 eV and 2.6 at 10.0 eV.", "Spin–orbit coupling, which is left out, narrows the least direct gap by an estimated 0.10 eV, and may move the onsets by as much."]}, "run_times": {"this_property": ["Our DFT code, HSE06 single point with band energies (6 atoms, 50 k-points, bands at 3 k-points): 85 s on 16 vCPUs (Intel Xeon).", "Our DFT code, r²SCAN+rVV10 single point with independent-particle optics (6 atoms, 100 k-points, 80 bands, k·p interpolation between the k-points): 33 s on 4 vCPUs (Intel Xeon).", "Our DFT code, r²SCAN+rVV10 single point with independent-particle optics (6 atoms, 100 k-points, 1 k-point for the optics, 25 empty bands): 36 s on 4 vCPUs (Intel Xeon).", "Together these used 27 vCPU-minutes."]}}